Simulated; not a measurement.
{"formula": "Hf2MoO6", "space_group": "P-1", "property": "surface energy and band edges", "of": {"face": "(0 1 0)", "termination": "Hf, with O at 0.23 Å beneath it as cut"}, "method": {"name": "r²SCAN+U (U = 2.7 eV on Mo) on a slab, with HSE06 for the band edges that are marked so", "program": "dft", "known_error": "Magnets with a gap are untested, and on ten faces of other crystals ionisation energies were on average 0.8 eV too low in r²SCAN and 0.4 eV off in HSE06, and up to 1.7 and 1.1 too low. No slab in those tests had a U."}, "notes": ["The slab was started in the crystal's magnetic order, and no other was tried at the face.", "The band edges are the crystal's own, and leave out the face's states in the gap.", "The moments are sizes, for each element's outermost atoms, however deep those lie. Each is within a sphere whose radius is about 0.4 of its atom's shortest bond, so a change in that bond at the face changes the value by that alone.", "The cut breaks 15.5 Hf–O (2.07 to 2.16 Å) bonds per nm², for the two new faces together.", "In the slab's middle, the orbitals that have a U started from the crystal's own filling. Near its faces they went on from a thinner slab's, which had started from that too. The free atoms were slightly shaken. The outer ions' other fillings weren't searched, and one may lie lower.", "The slab is bare and stoichiometric. A learned potential (PET-OMat) chose its cut and starting positions, from which r²SCAN+U relaxed it, with its middle held. A reconstruction may have been missed.", "The values leave out spin–orbit coupling.", "The remaining notes are on the crystal's structure and ground state.", "The gap in r²SCAN+U may be too narrow, but a U on Mo or W can also open a gap in a crystal that is really a metal.", "r²SCAN+U can choose the wrong magnetic order, or give one to a crystal that really has none."], "caution": "Some of these results are doubtful; see the notes after them.", "structure": {"cell": {"a": 3.314, "b": 4.043, "c": 7.915, "alpha": 75.58, "beta": 78.78, "gamma": 89.8}, "sites": [["Hf", "2i", 0.3222, 0.328, 0.3442], ["Mo", "1a", 0, 0, 0], ["O", "2i", 0.1175, 0.7941, 0.7888], ["O", "2i", 0.266, 0.7556, 0.4641], ["O", "2i", 0.4236, 0.7302, 0.1182]], "relaxed_in": "r²SCAN+U (U = 2.7 eV on Mo)", "starting_structure": "a calculated one from the Alexandria database", "slab": {"atoms": 45, "thickness_A": 19.6, "surface_cell": {"a": 3.31, "b": 7.92, "gamma": 101.2}}}, "values": {"surface_energy_J_per_m2": 1.23, "ionisation_energy_eV": 6.38, "electron_affinity_eV": 4.84, "ionisation_energy_hse06_eV": 6.35, "electron_affinity_hse06_eV": 4.52, "gap_at_face_eV": 0.61, "filled_surface_states_above_valence_top_eV": 0.93, "tensile_surface_stress_averaged_over_directions_N_per_m": 0.5, "outer_atoms_move_out_from_slab_middle_A": {"Hf": -0.56}, "moment_within_spheres_of_topmost_atoms_μB": {"Mo": 0.99}, "their_moment_within_spheres_in_the_crystal_μB": {"Mo": 1.15}}, "ground_state": {"method": "r²SCAN+U", "program": "dft", "energy_above_hull_meV_per_atom": 76, "magnetic_order": "ferromagnetic", "kind_of_order_is_decided_in_this_method": false}, "notes_on_the_results": {"notes": ["Relaxing forms new Hf–O bonds of 2.10 Å in place of severed ones.", "In HSE06 the crystal and the slab may have their open shells in different states, so its band edges are less sure.", "The surface stress isn't converged with thickness: a thinner slab gives 0.8 N/m.", "The remaining notes are on the crystal's structure and ground state.", "The magnetic order is undecided, since the lowest states are too close to rank with confidence.", "The gap depends on the order: in r²SCAN+U and on the same k-points, another state, with opposed spins and no net moment, has a gap that is 0.16 eV wider.", "A U works against bonds between atoms of Mo or W, and favours moments in their place. In this crystal, atoms of Mo or W have moments, and their polyhedra share edges or faces. Not all such neighbours really bond. But if these do, their moments, their couplings and the gap may be false, and a form with shorter bonds may be more stable. An oxide may also seem much more stable than it is: of 36 with such moments, the U lowered the energy above the hull in 28, and by over 100 meV per atom in 11."]}, "run_times": {"this_property": ["The learned potential PET-OMat, first guess at the structure, which DFT may not use (9 atoms): 8 s on 4 vCPUs (AMD EPYC).", "The learned potential PET-OMat, screening and relaxations of candidate slabs, 3 runs (at most 96 atoms): from 71 s (1 face) to 2.7 min (13 faces) on 16 vCPUs, summing to 5.7 min.", "r²SCAN+U relaxation in a fixed cell, 11 runs (spin-polarised): from 17 s (9 atoms, 147 k-points, 6 steps) to 4.3 min (54 atoms, 21 k-points, cell with vacuum, 6 steps) on 16 vCPUs (AMD EPYC), summing to 16 min.", "r²SCAN+U single point, 3 runs (9 atoms, spin-polarised): from 11 s (147 k-points) to 13 s (168 k-points) on 4 vCPUs (AMD EPYC), summing to 37 s.", "r²SCAN+U single point, 11 runs (spin-polarised): from 13 s (9 atoms, 324 k-points) to 2.0 min (54 atoms, 27 k-points, cell with vacuum) on 16 vCPUs (AMD EPYC), summing to 9.3 min.", "r²SCAN+U single point with band energies, 3 runs (spin-polarised, cell with vacuum): from 2.7 min (45 atoms, 36 k-points, bands at 38 k-points) to 3.2 min (54 atoms, 21 k-points, bands at 29 k-points) on 16 vCPUs (AMD EPYC), summing to 9.1 min.", "r²SCAN+U single point with band energies (9 atoms, 96 k-points, bands at 1 k-point, spin-polarised): 9 s on 4 vCPUs (AMD EPYC).", "HSE06 single point with band energies, 2 runs (9 atoms, 96 k-points, bands at 3 k-points, spin-polarised): 34 to 35 s each on 16 vCPUs (AMD EPYC).", "PBEsol+U single point, 2 runs (9 atoms, 32 k-points, spin-polarised): 6 s each on 4 vCPUs (AMD EPYC).", "PBEsol+U search for the lowest filling of the orbitals (9 atoms, 32 k-points, spin-polarised, light settings): 17 s on 4 vCPUs (AMD EPYC).", "HSE06 single point, 3 runs (spin-polarised, cell with vacuum): from 30 min (27 atoms, 15 k-points) to 52 min (36 atoms, 10 k-points) on 16 vCPUs (AMD EPYC), summing to 1.9 h.", "Together these used 42 vCPU-hours.", "These runs were for 3 cuts of its faces together."]}}